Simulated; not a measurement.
{"formula": "PbCrO4", "space_group": "P2_1/c", "property": "relaxed structure and ground state", "method": {"name": "SCAN", "program": "VASP 6.6.1", "in_general": "The crystal is relaxed with density functional theory in VASP, a plane-wave PAW code, using SCAN, a meta-GGA functional, with spin. DFT starts from a learned potential's guess (PET-MAD or PET-OMat) where that lies near the starting structure, and from the starting structure too where the guess goes far. A few collinear magnetic orders are tried wherever a moment survives, and the relaxation keeps the starting symmetry unless such an order lowers it. All this is at 0 K, for perfectly ordered crystals, without zero-point energy, spin–orbit coupling, a Hubbard U or long-range dispersion forces. VASP gives the energies, forces and stresses, and our own optimiser moves the atoms and the cell, with the stress corrected for the finite cutoff.", "caveats": ["Spin–orbit coupling, which is left out, may narrow this gap. In our tests on 186 insulators with lead, pooled over methods from PBE and r²SCAN to hybrids and G₀W₀, it took 0.3 eV off the gap in the median, and up to 1.4."]}, "values": {"volume_Å3_per_atom": 14.57, "density_g_per_cm3": 6.14, "formation_energy_eV_per_atom": -1.742, "band_gap_eV": 2.09, "least_direct_gap_eV": 2.18, "magnetic_order": "none"}, "structure": {"cell": {"a": 6.793, "b": 7.415, "c": 8.737, "beta": 127.37}, "sites": [["Pb", "4e", 0.1784, 0.1408, 0.2813], ["Cr", "4e", 0.3212, 0.6646, 0.2007], ["O", "4e", 0.1439, 0.6555, 0.6264], ["O", "4e", 0.1937, 0.508, 0.2469], ["O", "4e", 0.3476, 0.6004, 0.0326], ["O", "4e", 0.3972, 0.2106, 0.1119]], "relaxed_in": "SCAN", "starting_structure": "a measured one from the Crystallography Open Database", "before_relaxation": {"space_group": "P2_1/c", "cell": {"a": 6.799, "b": 7.438, "c": 8.727, "beta": 127.11}, "sites": [["Pb", "4e", 0.1756, 0.1455, 0.2787], ["Cr", "4e", 0.3192, 0.6636, 0.2011], ["O", "4e", 0.1355, 0.6575, 0.6245], ["O", "4e", 0.1964, 0.5042, 0.2538], ["O", "4e", 0.3437, 0.5999, 0.0295], ["O", "4e", 0.396, 0.2141, 0.1141]]}}, "measured": ["Measured at an unlisted temperature: a = 6.799 Å, b = 7.438 Å, c = 8.727 Å and β = 127.11° (Effenberger and Pertlik, Zeitschrift für Kristallographie, 1986; COD 9015975). The relaxed volume is 0.6% smaller. In the measured cell, the relaxed fractional coordinates put every atom within 0.06 Å of its measured place."], "notes_on_the_results": {"notes": ["Relaxed PbCrO₄: space group P2_1/c, 24 atoms in the primitive cell, 14.57 Å³ per atom, 6.14 g/cm³", "Neighbours: Pb has 8 O at 2.50 to 2.83 Å [1 more O at 3.14 Å]. Cr has 4 O (1 at 1.63, 2 at 1.64 and 1 at 1.65 Å) [CrO₄ tetrahedron, angles 105 to 112°]. O1 has 1 Cr at 1.64 Å and 2 Pb at 2.52 and 2.83 Å. O2 has 1 Cr at 1.64 Å and 2 Pb at 2.58 and 2.75 Å. O3 has 1 Cr at 1.65 Å and 2 Pb at 2.50 and 2.60 Å. O4 has 1 Cr at 1.63 Å and 2 Pb at 2.56 and 2.71 Å. The shortest Pb–Cr distance is 3.31 Å.", "Formation energy: −1.742 eV per atom, from fcc Pb (space group Fm-3m), antiferromagnetic bcc Cr (space group Im-3m) and O₂ molecules.", "Magnetism: no moments survive from a start with parallel spins.", "Band gap (SCAN): 2.09 eV, indirect, from a point near k = (0.45, 0, −0.29) to the zone-boundary point k = (0.5, 0, 0). The least direct gap is 2.18 eV, at a point near k = (0.48, 0.02, −0.18). Spin–orbit coupling, which is left out, may narrow this gap. In our tests on 186 insulators with lead, pooled over methods from PBE and r²SCAN to hybrids and G₀W₀, it took 0.3 eV off the gap in the median, and up to 1.4. Here k is in the reciprocal axes of the conventional cell."]}, "run_times": {"this_calculation": ["The learned potential PET-OMat, first guess at the structure, which DFT may not use (24 atoms): 9 s on 4 vCPUs (AMD EPYC).", "VASP, SCAN single point (24 atoms, 16 k-points, spin-polarised, light settings): 5.2 min on 16 vCPUs (AMD EPYC).", "The learned potential PET-OMat, finite-difference Hessian to precondition DFT's relaxation, 2 runs (24 atoms): 11 s each on 4 vCPUs (Intel Xeon).", "VASP, SCAN relaxation, 2 runs (24 atoms): 24 min (16 k-points, 6 steps) and 25 min (60 k-points, 3 steps) on 16 vCPUs (AMD EPYC).", "VASP, SCAN single point with band energies (24 atoms, 36 k-points, bands at 163 k-points): 44 min on 16 vCPUs (AMD EPYC).", "Together these used 26 vCPU-hours."]}}